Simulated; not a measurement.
{"material": "amorphous Si₉₃H₇ at 2.326 g/cm³", "family": "covalent amorphous films", "design": {"base": "Si", "second": "H", "second_percent": 7, "third": null, "third_percent": 0, "fourth": null, "fourth_percent": 0, "packing": 101}, "nominal_atomic_percent": {"H": 7.0, "Si": 93.0}, "method": "One cell of this glass, which learned potentials quenched from the melt and DFT then relaxed. One cell's values scatter about the glass's. Springs hindered gas molecules from forming while it was hot, and where there is Si they also hinder any O from bonding to C or H. The density is an input. So fast a quench leaves far more dangling bonds than a real film has, and the composition may really crystallise or unmix. VASP then calculated the cells in r²SCAN+rVV10 at one k-point, without spin. A cell counts as relaxed if no force is over 0.15 eV/Å. A learned potential proposes how the ions follow a strain or a field, and directions in which it slides are pinned. That can leave one cell's modulus a fifth too high. The moduli are Voigt's averages, an upper bound. Neighbours are counted within 0.4 Å of the sum of their covalent radii but not across four-membered rings, and their means are over the atoms other than hydrogen. The mean bond length averages each kind of bond's median, and leaves out bonds to hydrogen. The formation energy is from the elements' crystals and molecules, whose runs had their own cutoff and k-meshes, with no correction. The electrons' responses are plain r²SCAN's. The spectrum is of independent electrons on a finer mesh, with the empty bands raised by HSE06's shift. The index is at 633 nm, from ε∞ in a finite field, with that spectrum's dispersion. A defect's absorption can pull a cell's index below √ε∞.", "check_against_measurements": {"summary": "Against measurements on deposited films, at their measured densities, this method's mean error, and its root-mean-square error in a change, were: Young's modulus 15% high and 31% (9 cases, and 4 with no value); index 31% high and 76% (10 cases, and 7 with no value); dielectric constant κ 4% low and 23% (13 cases, and 1 with no value). Over amorphous materials of all sorts, they were 1% high and 2% for 50 bond lengths, and 1% high and 13% for 53 coordination numbers. The index did no better than predicting no change. No formation energy or thermal conductivity was compared.", "properties": {"Young's modulus": {"bar": "missed, with an error in a change of 31%, against a bar of 22% and 143% for predicting no change", "least_change_taken_as_resolved": "37%"}, "dielectric constant κ": {"bar": "missed, with an error in a change of 23%, against a bar of 15% and 40% for predicting no change", "least_change_taken_as_resolved": "27%"}, "mean bond length": {"bar": "missed, with an error in a change of 2.7% among films, against a bar of 2% and 22% for predicting no change", "least_change_taken_as_resolved": "4%"}, "mean coordination number": {"bar": "missed, with an error in a change of 13% (15% among films), against a bar of 10% and 69% for predicting no change", "least_change_taken_as_resolved": "17%"}}, "failed": {"refractive index": "an error in a change of 76%, against a bar of 3.5% and 18% for predicting no change"}}, "atoms_in_the_cell": {"H": 8, "Si": 98}, "density_g_per_cm3": 2.326, "youngs_modulus_gpa": 109.781, "mean_coordination": 3.98, "mean_bond_length_angstrom": 2.336, "formation_energy_ev_per_atom": 0.257, "pressure_gpa": 2.782, "bulk_modulus_gpa": 77.078, "shear_modulus_gpa": 43.474, "hse06_gap_between_levels_at_gamma_ev": 0.534, "failures": ["It gave no response to a field. Its gap in r²SCAN is under 0.25 eV, which is too narrow for a finite field."], "structure_from_the_learned_potential": {"cubic_cell_side_angstrom": 12.537, "positions_angstrom": {"H": [[3.377, 11.239, 4.777], [12.11, 12.153, 2.968], [1.108, 6.986, 6.124], [2.468, 7.666, 2.831], [0.649, 10.589, 3.013], [1.424, 6.038, 4.025], [2.944, 0.235, 3.081], [1.353, 6.59, 1.876]], "Si": [[5.406, 3.844, 9.183], [11.491, 6.234, 8.152], [9.535, 8.672, 5.741], [4.43, 5.337, 3.615], [11.847, 4.489, 0.925], [2.003, 12.305, 9.525], [4.968, 11.583, 5.093], [12.168, 6.862, 5.95], [5.876, 9.52, 5.466], [8.663, 2.417, 1.763], [5.908, 5.727, 10.425], [4.293, 12.122, 12.147], [5.012, 10.565, 10.576], [11.512, 0.361, 1.834], [3.81, 11.074, 8.605], [7.165, 2.35, 9.133], [3.137, 1.834, 7.085], [7.933, 6.46, 9.553], [0.733, 3.12, 12.228], [0.361, 3.105, 9.885], [11.505, 4.743, 5.105], [9.889, 4.455, 12.178], [2.32, 1.993, 9.263], [5.355, 7.447, 4.126], [3.598, 8.988, 11.505], [1.283, 9.709, 11.136], [2.388, 5.082, 4.624], [7.386, 1.352, 11.249], [12.071, 3.67, 3.132], [0.552, 7.482, 11.537], [2.006, 5.939, 10.576], [12.35, 12.355, 5.738], [2.563, 9.816, 5.059], [4.733, 2.451, 1.597], [9.433, 2.102, 12.092], [11.377, 10.423, 11.526], [0.081, 6.668, 1.116], [6.366, 6.487, 6.049], [10.765, 0.264, 8.883], [1.214, 1.747, 5.703], [7.653, 11.918, 0.318], [10.13, 9.477, 0.812], [11.486, 8.564, 4.508], [9.56, 11.562, 1.627], [9.256, 5.475, 7.939], [8.319, 8.446, 12.301], [12.401, 3.33, 6.772], [11.14, 2.471, 8.522], [10.088, 0.579, 5.023], [2.705, 5.457, 6.979], [2.57, 9.404, 7.427], [6.439, 7.746, 0.906], [4.598, 9.152, 1.14], [10.951, 9.432, 9.414], [10.536, 0.088, 11.213], [10.509, 1.971, 3.15], [7.571, 3.287, 4.601], [8.205, 4.674, 1.18], [0.903, 4.95, 8.497], [6.186, 5.51, 0.245], [4.298, 4.688, 1.329], [7.505, 8.585, 8.803], [8.645, 6.53, 6.003], [4.324, 3.815, 7.119], [6.955, 0.731, 7.472], [3.97, 7.071, 10.195], [8.691, 11.903, 8.199], [8.421, 11.801, 10.546], [9.035, 3.206, 8.051], [7.358, 7.769, 2.991], [9.392, 6.579, 11.284], [6.646, 2.003, 2.839], [0.416, 10.415, 4.471], [3.874, 2.972, 10.65], [0.173, 11.885, 8.069], [3.534, 8.62, 3.228], [1.649, 2.964, 3.785], [0.968, 0.993, 0.682], [2.684, 1.483, 2.302], [8.606, 11.667, 3.767], [9.099, 6.288, 2.622], [7.246, 9.817, 10.729], [6.346, 12.32, 3.351], [5.645, 11.267, 1.328], [0.63, 9.726, 8.755], [7.933, 9.558, 4.399], [9.272, 4.953, 4.486], [9.271, 9.695, 7.81], [5.7, 4.362, 5.36], [2.7, 4.356, 12.122], [11.233, 7.326, 10.177], [10.933, 7.794, 2.298], [4.722, 0.09, 7.11], [5.184, 1.675, 12.003], [3.65, 7.452, 7.913], [8.503, 1.89, 6.167], [1.95, 11.903, 11.844], [5.74, 8.247, 7.378]]}}, "structure_relaxed_by_dft": {"cubic_cell_side_angstrom": 12.537, "positions_angstrom": {"H": [[3.102, 11.358, 4.999], [12.065, 12.095, 2.952], [1.084, 7.043, 6.131], [2.561, 7.741, 2.979], [0.655, 10.552, 2.969], [1.393, 6.015, 4.043], [2.923, 0.156, 3.142], [1.374, 6.719, 1.912]], "Si": [[5.43, 3.761, 9.191], [11.484, 6.257, 8.166], [9.502, 8.618, 5.647], [4.391, 5.267, 3.569], [11.877, 4.531, 0.951], [2.025, 12.366, 9.505], [5.128, 11.679, 5.123], [12.144, 6.874, 5.945], [6.184, 9.873, 5.751], [8.673, 2.489, 1.819], [5.915, 5.669, 10.401], [4.312, 12.13, 12.124], [5.069, 10.649, 10.491], [11.51, 0.373, 1.838], [3.807, 11.105, 8.556], [7.17, 2.223, 9.251], [3.047, 1.872, 7.101], [7.95, 6.4, 9.555], [0.716, 3.111, 12.246], [0.272, 3.16, 9.92], [11.473, 4.74, 5.116], [9.886, 4.523, 12.238], [2.238, 2.058, 9.285], [5.361, 7.276, 4.078], [3.739, 9.001, 11.454], [1.488, 9.652, 11.06], [2.371, 5.06, 4.643], [7.275, 1.511, 11.475], [12.082, 3.7, 3.145], [0.557, 7.548, 11.544], [1.996, 6.012, 10.547], [12.345, 12.295, 5.715], [2.572, 9.917, 5.076], [4.658, 2.436, 1.671], [9.403, 2.212, 12.129], [11.006, 10.493, 11.349], [0.113, 6.724, 1.12], [6.351, 6.486, 6.02], [10.813, 0.266, 8.824], [1.143, 1.728, 5.707], [7.719, 11.99, 0.03], [10.026, 9.496, 0.773], [11.474, 8.541, 4.46], [9.541, 11.632, 1.526], [9.263, 5.418, 7.935], [8.212, 8.394, 12.322], [12.4, 3.36, 6.757], [11.146, 2.469, 8.473], [10.083, 0.564, 5.035], [2.704, 5.459, 6.999], [2.614, 9.391, 7.406], [6.355, 7.65, 0.901], [4.626, 9.177, 1.156], [11.029, 9.391, 9.249], [10.619, 0.312, 11.17], [10.524, 1.983, 3.191], [7.546, 3.221, 4.661], [8.17, 4.699, 1.211], [0.919, 4.991, 8.544], [6.14, 5.42, 0.226], [4.22, 4.658, 1.313], [7.545, 8.508, 8.758], [8.633, 6.476, 5.995], [4.32, 3.807, 7.14], [6.927, 0.65, 7.565], [4.024, 7.06, 10.177], [8.725, 11.84, 8.268], [8.843, 11.337, 10.561], [8.994, 3.144, 8.116], [7.314, 7.732, 2.966], [9.374, 6.605, 11.306], [6.645, 1.997, 2.828], [0.395, 10.366, 4.429], [3.815, 3.026, 10.649], [0.211, 11.826, 8.06], [3.664, 8.687, 3.344], [1.635, 2.941, 3.806], [0.976, 0.972, 0.691], [2.654, 1.415, 2.37], [8.651, 11.653, 3.694], [9.085, 6.287, 2.638], [7.214, 9.706, 10.677], [6.413, 12.311, 3.295], [5.757, 11.259, 1.226], [0.72, 9.669, 8.74], [7.914, 9.543, 4.29], [9.243, 4.904, 4.478], [9.287, 9.652, 7.711], [5.663, 4.344, 5.363], [2.644, 4.419, 12.097], [11.21, 7.36, 10.215], [10.9, 7.811, 2.255], [4.668, 0.176, 7.106], [5.059, 1.754, 12.069], [3.694, 7.448, 7.889], [8.468, 1.801, 6.233], [1.939, 11.864, 11.813], [5.769, 8.256, 7.334]]}}, "run_times": ["melt and quenches on learned NEPs in LAMMPS, and an anneal on PET-MAD-S 1.6, 6 runs (102 to 108 atoms): 3,244 to 3,639 s each on 4 vCPUs (AMD EPYC).", "r²SCAN+rVV10 relaxation in VASP, 6 runs (102 to 108 atoms): 194 to 645 s each on 16 vCPUs (AMD EPYC, Intel Xeon).", "r²SCAN response to a field in VASP, 2 runs (102 to 107 atoms): 754 to 1,323 s each on 16 vCPUs (AMD EPYC).", "r²SCAN+rVV10 force constants in VASP, 2 runs (102 to 107 atoms): 395 to 479 s each on 16 vCPUs (AMD EPYC).", "r²SCAN+rVV10 elastic constants in VASP, 6 runs (102 to 108 atoms): 352 to 763 s each on 16 vCPUs (AMD EPYC, Intel Xeon).", "HSE06 levels in VASP, 4 runs (102 to 107 atoms): 36 to 84 s each on 16 vCPUs (AMD EPYC).", "r²SCAN optical spectrum in VASP, 4 runs (102 to 107 atoms): 187 to 434 s each on 16 vCPUs (AMD EPYC, Intel Xeon).", "r²SCAN response to a field in VASP, with no result, 2 runs: 39 to 48 s each on 16 vCPUs (AMD EPYC, Intel Xeon)."]}